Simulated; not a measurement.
{"material": "amorphous SiO₂/largely crystalline HfO₂ with an oxide layer of 50% Gd and 50% Tm", "family": "dipole layers between amorphous silica and largely crystalline hafnia", "design": {"dopant": "Tm", "codopant": "Gd", "share": 50}, "added_cations_1e14_per_cm2": {"Gd": 3.63, "Tm": 3.63}, "method": "Learned potentials made this structure. NEP89 quenched the two films, and PET-MAD relaxed them, and then, with every mass set to 25 u, melted the middle of the stack at 5000 K, held it at 3200 K for 4.5 ps, cooled it to 1400 K in 9 ps and then to 100 K, and relaxed it. r²SCAN in VASP at 420 eV (PAW, Γ point, dipole correction) then relaxed it for up to 12 steps, towards 0.12 eV/Å. Atoms tagged 0 stayed where the potentials put them, and those tagged 2 moved as one body. A threshold shift is the vacuum step of a blank, which is the same stack with a layer of HfO₂, less this stack's. The learned potential is poor for open 4f shells, so it melted Y in place of Gd, and only the DFT relaxation tells the two apart. There Gd is trivalent, with its 4f electrons held in the core, so their levels are left out of the gap. The learned potential is poor for open 4f shells, so it melted Lu in place of Tm, and only the DFT relaxation tells the two apart. There Tm is trivalent, with its 4f electrons held in the core, so their levels are left out of the gap. Our DFT code has no PAW file of Eu, Gd or Yb with 4f in the core, so VASP calculated these cells. The undoped ones are our DFT code's.", "check_against_measurements": "This method missed its check: for six elements, differences between mean shifts were 0.32 V off, where 0.25 was allowed and predicting no change gives 0.44. That supports a large change's direction, and not its size. The other quantities are unchecked. Measured with Gd alone, in other stacks: about −0.35 V from a cap of unknown dose, though +0.11 V without the gate's silicon overlayer (Caraveo-Frescas et al., Applied Physics Letters, 2012). No measured shift was compared for Tm.", "limits": "There is no silicon channel, gate metal or fixed charge, and the layer was put at the interface by hand. The potentials have no explicit long-range electrostatics. PET-MAD's energies favour large dipoles more than r²SCAN's do, so it probably exaggerates differences between layers. The slab's free faces can set its gap. The melt's height is fixed by an assumed volume for each oxide, which the added thickness mostly repeats.", "note": "This is one small glass. Its step scatters from glass to glass by 0.6 to 1.2 V, depending on the layer, so only the mean of many is a prediction. A state's shares are of its weight inside VASP's PAW spheres, and another division would give other shares.", "caution": "Some of these results are doubtful; see the notes after them.", "zero_of_the_shifts": "The blank only adds HfO₂ to HfO₂, which should shift nothing, yet its vacuum step lies 0.26 ± 0.05 V from that of the stack with no layer, for an unknown cause. So the zero of these shifts is unsure by about that much, and those from the blank were mostly more negative than the measured ones.", "threshold_shift_of_all_cells_V": {"mean": -0.281, "standard_error": 0.082, "cells": 128, "mean_from_the_stack_with_no_layer": -0.016}, "r2SCAN": {"vacuum_step_hafnia_less_silica_eV": -0.81, "slab_gap_eV": 4.403, "highest_filled_state_shares": {"O": 0.9, "Si": 0.0, "Hf": 0.03, "Tm": 0.01, "Gd": 0.06}, "lowest_empty_state_shares": {"O": 0.2, "Si": 0.01, "Hf": 0.63, "Tm": 0.06, "Gd": 0.09}, "threshold_shift_V": -0.893, "largest_force_left_eV_per_angstrom": 0.106, "dopants": {"Gd": {"effective_coordination_number": 5.45, "oxygen_bond_angstrom": 2.306, "share_of_its_oxygens_on_Si": 0.35, "share_of_its_oxygens_on_Hf": 0.59}, "Tm": {"effective_coordination_number": 4.69, "oxygen_bond_angstrom": 2.179, "share_of_its_oxygens_on_Si": 0.5, "share_of_its_oxygens_on_Hf": 0.56}}, "Si_O_Si_bridges": 42, "oxygens_on_one_Si": 12, "O_O_bonds": 0}, "structure_from_the_learned_potentials": {"cell_angstrom": [10.5, 10.5, 29.0], "elements": "O O O O O Si Si Si Si O Si Si O O O O O O O O Si Si O O Si Si O O O O Si O O Si Si O O Si O O Si Si Si Si O Si O O O O O O Si Si O O O Si O O O O O Si O O O O O Si O O Hf O Hf Hf Hf Hf O O O O O O O O O O O Hf O O O O O O O O O O O O O O Hf Hf Hf O O O O O Hf Hf Hf O O O O O Hf Hf Hf Hf Hf Hf O Hf O Hf Hf O O O O O Hf Hf O O Hf O O O O Tm O O O O Tm O Tm O O Gd O Tm O Gd Gd O Gd O", "tags": "01101001111001001110010101100011110000111111101110000111000000000011100122111121112121122122212112121221121221212121121212212222112211112122211211111111111111111111", "positions_angstrom": [[1.5, 6.109, 8.644], [2.067, 9.964, 12.021], [10.46, 7.635, 10.304], [9.453, 1.032, 5.317], [7.91, 3.34, 14.922], [4.208, 8.184, 6.322], [9.647, 2.476, 6.112], [9.735, 8.053, 11.722], [3.826, 5.516, 13.326], [7.819, 3.635, 10.687], [7.778, 4.85, 9.536], [3.072, 6.487, 8.511], [7.533, 4.379, 8.013], [9.064, 7.34, 15.445], [8.498, 3.562, 5.699], [2.8, 2.696, 7.636], [2.162, 1.312, 9.892], [6.403, 2.77, 12.744], [6.952, 8.553, 13.925], [9.347, 2.106, 7.675], [7.524, 4.675, 6.427], [10.224, 6.776, 14.431], [7.769, 8.031, 7.756], [2.844, 2.058, 12.237], [6.704, 9.218, 7.786], [10.456, 6.632, 9.001], [7.155, 5.861, 13.57], [3.265, 4.152, 5.552], [8.193, 6.123, 6.043], [9.105, 8.671, 5.516], [1.952, 0.949, 11.459], [8.426, 1.563, 12.07], [9.248, 0.604, 9.789], [7.084, 2.257, 11.395], [9.963, 10.041, 5.829], [0.976, 9.902, 5.309], [5.645, 8.907, 6.601], [2.952, 1.328, 8.501], [6.394, 1.307, 10.33], [3.918, 1.572, 14.578], [5.159, 6.173, 10.897], [7.011, 7.362, 12.874], [9.563, 0.648, 11.354], [2.832, 2.473, 13.779], [6.485, 5.728, 10.037], [2.338, 2.895, 6.08], [0.401, 1.429, 11.737], [3.89, 6.606, 9.961], [5.636, 7.411, 11.911], [3.351, 7.867, 7.675], [0.69, 3.065, 5.947], [9.98, 10.101, 7.451], [4.397, 5.188, 6.19], [5.314, 0.075, 9.996], [5.994, 9.273, 9.248], [9.185, 6.708, 19.014], [5.934, 4.643, 5.987], [2.359, 10.478, 5.924], [3.961, 5.355, 7.758], [3.424, 9.337, 5.502], [2.252, 0.192, 7.556], [2.692, 1.472, 5.33], [4.458, 0.77, 8.765], [8.807, 7.499, 6.649], [10.143, 7.243, 7.512], [4.354, 6.725, 5.575], [3.018, 4.133, 13.812], [9.279, 5.546, 9.465], [4.652, 10.091, 11.343], [9.003, 0.622, 8.232], [7.481, 0.161, 7.803], [2.954, 6.756, 12.852], [4.012, 5.145, 23.262], [5.162, 3.394, 23.687], [5.53, 10.372, 18.322], [5.619, 3.212, 18.118], [0.255, 3.235, 18.365], [7.461, 9.027, 15.916], [10.412, 3.403, 23.691], [6.81, 10.416, 20.032], [6.894, 4.84, 17.83], [5.458, 3.398, 16.136], [2.72, 3.401, 23.638], [9.508, 1.535, 17.891], [5.483, 5.145, 21.873], [4.092, 10.418, 19.839], [10.312, 3.538, 16.44], [5.482, 8.646, 21.87], [10.409, 10.402, 23.686], [2.777, 8.794, 19.522], [7.967, 10.401, 23.636], [8.009, 8.65, 21.679], [5.484, 1.648, 21.868], [6.731, 3.352, 20.01], [2.718, 10.398, 23.633], [3.7, 6.142, 17.805], [1.583, 3.43, 20.012], [2.762, 1.653, 21.678], [3.545, 8.813, 14.947], [2.76, 8.652, 21.674], [6.867, 6.926, 20.081], [5.16, 10.397, 23.683], [5.157, 6.895, 23.686], [5.738, 10.292, 16.154], [2.695, 5.21, 19.309], [1.348, 10.403, 22.16], [8.178, 1.576, 19.559], [8.011, 5.149, 21.681], [10.408, 6.899, 23.687], [1.577, 1.652, 18.147], [7.966, 6.904, 23.636], [8.144, 0.318, 15.247], [6.601, 3.397, 22.161], [3.006, 1.696, 19.547], [1.351, 3.404, 22.162], [9.267, 9.001, 17.553], [1.408, 2.393, 14.568], [8.012, 1.652, 21.68], [4.006, 3.566, 19.296], [7.97, 3.401, 23.638], [0.24, 10.365, 18.235], [4.01, 8.646, 23.259], [9.261, 8.65, 23.264], [7.868, 5.227, 19.553], [6.597, 6.897, 22.162], [9.264, 5.149, 23.265], [2.716, 6.902, 23.629], [4.016, 1.647, 23.262], [4.206, 1.457, 17.813], [4.256, 7.43, 16.302], [6.599, 10.398, 22.161], [0.232, 8.652, 21.874], [6.797, 1.57, 18.063], [9.201, 3.536, 19.542], [0.012, 7.607, 13.07], [1.559, 10.391, 19.975], [9.264, 1.652, 23.265], [8.144, 8.582, 19.462], [0.234, 1.656, 21.875], [2.761, 5.147, 21.676], [1.346, 6.901, 22.158], [1.35, 8.62, 18.107], [0.832, 0.079, 16.239], [0.232, 5.151, 21.872], [10.083, 5.186, 13.994], [6.569, 5.164, 15.663], [1.219, 5.052, 17.908], [4.522, 5.891, 14.778], [6.862, 8.887, 17.99], [6.176, 7.271, 16.206], [3.62, 8.777, 12.728], [1.992, 6.94, 20.05], [10.462, 7.212, 17.36], [9.317, 10.318, 19.774], [8.26, 7.369, 11.802], [3.082, 0.145, 16.087], [3.95, 8.981, 17.748], [8.328, 4.182, 13.134], [1.014, 6.718, 15.459], [1.34, 4.544, 15.441], [9.9, 1.571, 15.554], [9.543, 9.639, 11.866], [6.289, 1.714, 14.9], [4.726, 5.052, 12.011]]}, "structure_after_r2SCAN": {"cell_angstrom": [10.5, 10.5, 29.0], "elements": "O O O O O Si Si Si Si O Si Si O O O O O O O O Si Si O O Si Si O O O O Si O O Si Si O O Si O O Si Si Si Si O Si O O O O O O Si Si O O O Si O O O O O Si O O O O O Si O O Hf O Hf Hf Hf Hf O O O O O O O O O O O Hf O O O O O O O O O O O O O O Hf Hf Hf O O O O O Hf Hf Hf O O O O O Hf Hf Hf Hf Hf Hf O Hf O Hf Hf O O O O O Hf Hf O O Hf O O O O Tm O O O O Tm O Tm O O Gd O Tm O Gd Gd O Gd O", "tags": "01101001111001001110010101100011110000111111101110000111000000000011100122111121112121122122212112121221121221212121121212212222112211112122211211111111111111111111", "positions_angstrom": [[1.5, 6.109, 8.644], [2.048, 10.083, 12.016], [10.544, 7.803, 10.178], [9.453, 1.032, 5.317], [8.133, 3.47, 14.625], [4.208, 8.184, 6.322], [9.647, 2.476, 6.112], [9.797, 8.239, 11.572], [4.026, 5.583, 13.159], [7.772, 3.738, 10.617], [7.803, 4.948, 9.486], [3.072, 6.487, 8.511], [7.533, 4.379, 8.013], [9.217, 7.401, 15.259], [8.498, 3.562, 5.699], [2.8, 2.696, 7.636], [2.087, 1.32, 9.837], [6.3, 2.806, 12.631], [7.14, 8.655, 13.706], [9.347, 2.106, 7.675], [7.524, 4.675, 6.427], [10.374, 6.888, 14.225], [7.769, 8.031, 7.756], [2.951, 2.166, 12.053], [6.704, 9.218, 7.786], [10.489, 6.684, 8.991], [7.38, 5.968, 13.259], [3.265, 4.152, 5.552], [8.193, 6.123, 6.043], [9.105, 8.671, 5.516], [1.958, 1.055, 11.425], [8.462, 1.766, 12.006], [9.287, 0.681, 9.778], [7.051, 2.349, 11.325], [9.963, 10.041, 5.829], [0.976, 9.902, 5.309], [5.645, 8.907, 6.601], [2.952, 1.328, 8.501], [6.467, 1.313, 10.267], [4.1, 1.597, 14.368], [5.244, 6.295, 10.767], [7.136, 7.482, 12.642], [9.59, 0.807, 11.335], [3.06, 2.555, 13.6], [6.547, 5.905, 9.87], [2.338, 2.895, 6.08], [0.424, 1.596, 11.747], [3.911, 6.684, 9.919], [5.701, 7.527, 11.782], [3.351, 7.867, 7.675], [0.69, 3.065, 5.947], [9.98, 10.101, 7.451], [4.397, 5.188, 6.19], [5.354, 0.106, 9.975], [5.998, 9.276, 9.247], [9.413, 6.901, 18.746], [5.934, 4.643, 5.987], [2.359, 10.478, 5.924], [3.961, 5.355, 7.758], [3.424, 9.337, 5.502], [2.252, 0.192, 7.556], [2.692, 1.472, 5.33], [4.458, 0.77, 8.765], [8.807, 7.499, 6.649], [10.143, 7.243, 7.512], [4.354, 6.725, 5.575], [3.331, 4.18, 13.683], [9.319, 5.604, 9.484], [4.665, 10.167, 11.319], [9.003, 0.622, 8.232], [7.481, 0.161, 7.803], [3.014, 6.724, 12.713], [4.207, 5.386, 22.88], [5.357, 3.635, 23.304], [5.74, 10.571, 17.985], [5.81, 3.426, 17.801], [0.44, 3.427, 18.039], [7.677, 9.144, 15.652], [10.607, 3.645, 23.308], [6.988, 10.688, 19.677], [7.121, 5.017, 17.509], [5.632, 3.633, 15.844], [2.915, 3.642, 23.255], [9.704, 1.757, 17.587], [5.677, 5.386, 21.49], [4.273, 10.654, 19.495], [10.492, 3.764, 16.145], [5.676, 8.888, 21.488], [10.603, 10.644, 23.303], [2.992, 9.037, 19.187], [8.161, 10.642, 23.254], [8.203, 8.892, 21.296], [5.678, 1.889, 21.486], [6.918, 3.562, 19.654], [2.912, 10.639, 23.251], [3.885, 6.296, 17.494], [1.771, 3.64, 19.657], [2.956, 1.894, 21.296], [3.646, 8.9, 14.76], [2.954, 8.893, 21.291], [7.058, 7.148, 19.713], [5.354, 10.638, 23.301], [5.352, 7.136, 23.303], [5.924, 10.356, 15.878], [2.882, 5.413, 19.006], [1.542, 10.644, 21.778], [8.344, 1.801, 19.195], [8.205, 5.39, 21.299], [10.603, 7.141, 23.304], [1.79, 1.86, 17.761], [8.16, 7.145, 23.254], [8.326, 0.422, 14.992], [6.795, 3.638, 21.779], [3.199, 1.913, 19.184], [1.545, 3.645, 21.78], [9.536, 9.13, 17.318], [1.643, 2.514, 14.391], [8.207, 1.894, 21.298], [4.182, 3.778, 18.953], [8.164, 3.642, 23.255], [0.395, 10.578, 17.909], [4.204, 8.887, 22.877], [9.455, 8.891, 22.882], [8.081, 5.448, 19.205], [6.791, 7.138, 21.779], [9.458, 5.391, 22.883], [2.91, 7.143, 23.247], [4.21, 1.888, 22.879], [4.426, 1.662, 17.494], [4.511, 7.602, 16.075], [6.793, 10.64, 21.778], [0.426, 8.893, 21.492], [6.999, 1.799, 17.658], [9.386, 3.766, 19.19], [0.096, 7.744, 12.877], [1.744, 10.624, 19.621], [9.458, 1.894, 22.883], [8.38, 8.773, 19.137], [0.428, 1.897, 21.492], [2.956, 5.388, 21.294], [1.54, 7.142, 21.775], [1.67, 8.944, 17.681], [0.889, 0.247, 15.916], [0.426, 5.392, 21.49], [10.299, 5.311, 13.738], [6.821, 5.339, 15.372], [1.421, 5.242, 17.605], [4.767, 6.074, 14.538], [7.117, 9.118, 17.697], [6.416, 7.413, 15.986], [3.599, 8.799, 12.595], [2.119, 7.179, 19.644], [10.796, 7.389, 17.154], [9.489, 10.555, 19.444], [8.323, 7.57, 11.515], [3.122, 0.264, 15.874], [4.247, 9.101, 17.516], [8.606, 4.292, 12.858], [1.19, 6.894, 15.207], [1.626, 4.728, 15.225], [10.033, 1.79, 15.197], [9.582, 9.805, 11.847], [6.433, 1.818, 14.736], [4.903, 5.125, 11.842]]}, "notes_on_the_results": {"known_limit": "Where our DFT code holds a lanthanide's 4f shell in the core, it uses pslibrary's PAW files with an added f projector. That projector was set by agreement with VASP, so a repeat in VASP isn't wholly independent. "}, "run_times": ["melt and quench of 2 cells with the learned potential PET-MAD, 64 runs (164 atoms): 3,252 to 5,712 s each on 4 vCPUs (AMD EPYC, Intel Xeon).", "r²SCAN relaxation in VASP, 128 runs (164 atoms): 1,380 to 11,804 s each on 16 vCPUs (AMD EPYC, Intel Xeon).", "HSE06 single point in VASP, 4 runs (164 atoms): 1,364 to 2,276 s each on 16 vCPUs (AMD EPYC)."]}